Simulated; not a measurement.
{"formula": "C24H30N6O6S2", "space_group": "P-1", "property": "refractive index and optical absorption", "method": {"name": "r²SCAN+rVV10 by independent particles, moved to HSE06's gap, without excitons, local fields, phonons or spin–orbit coupling", "program": "dft", "known_error": "In our tests on three crystals of molecules or rare-gas atoms the refractive index was 6 to 9% too high, partly because their relaxed cells are denser than the measured ones."}, "notes": ["Local fields, which are strong in a molecule or a molecular ion, would lower the index most along its bonds, and can halve the birefringence, though they hardly changed a carbonate's.", "The onsets rest on HSE06's gap, which is too narrow in such crystals, and leave out excitons, which lower a real edge and so take back much of that error, or reverse it. In our two tests, that gap lay 0.3 and 0.4 eV above the measured edge of absorption.", "The remaining notes are on the crystal's structure and ground state.", "In a crystal of molecules, the gap in r²SCAN+rVV10 was typically 35 to 45% narrower than by G₀W₀ in our tests."], "values": {"refractive_index_at_long_wavelengths": 1.8, "electronic_permittivity": 3.25, "refractive_index_at_589_nm": 1.89, "refractive_index_at_589_nm_by_polarisation": {"at 22° from b": 1.64, "at 21° from a": 1.89, "at 15° from c": 2.11}, "birefringence_at_long_wavelengths": 0.364, "birefringence_at_589_nm": 0.475, "abbe_number": 8.5, "onset_of_direct_absorption_at_1_per_μm_eV": 2.85, "onset_above_band_gap_eV": 0.0, "onset_of_direct_absorption_at_10_per_μm_eV": 2.93, "direct_absorption_at_589_nm_per_μm": 0, "efficiency_of_an_ideal_solar_cell_0.5_μm_thick_by_direct_absorption_percent": 3.6}, "structure": {"cell": {"a": 6.09, "b": 7.067, "c": 14.943, "alpha": 83.96, "beta": 81.52, "gamma": 83.61}, "sites": [["C", "2i", 0.0132, 0.2335, 0.086], ["C", "2i", 0.0542, 0.9527, 0.5892], ["C", "2i", 0.1609, 0.9726, 0.4256], ["C", "2i", 0.1121, 0.8998, 0.6835], ["C", "2i", 0.2137, 0.9263, 0.5132], ["C", "2i", 0.2522, 0.4822, 0.3555], ["C", "2i", 0.2968, 0.4167, 0.5169], ["C", "2i", 0.326, 0.5588, 0.2701], ["C", "2i", 0.3416, 0.3524, 0.6784], ["C", "2i", 0.3748, 0.4883, 0.4288], ["C", "2i", 0.4171, 0.4268, 0.5885], ["C", "2i", 0.4681, 0.3586, 0.7463], ["H", "2i", 0.0198, 0.9461, 0.0879], ["H", "2i", 0.0538, 0.5131, 0.0901], ["H", "2i", 0.0081, 0.9877, 0.7325], ["H", "2i", 0.0972, 0.4159, 0.3693], ["H", "2i", 0.0864, 0.7505, 0.7067], ["H", "2i", 0.1416, 0.3498, 0.5295], ["H", "2i", 0.1839, 0.2902, 0.6923], ["H", "2i", 0.2314, 0.5551, 0.2146], ["H", "2i", 0.2887, 0.9501, 0.3677], ["H", "2i", 0.2734, 0.0285, 0.0941], ["H", "2i", 0.2922, 0.3708, 0.05], ["H", "2i", 0.2873, 0.6042, 0.9108], ["H", "2i", 0.3003, 0.8514, 0.8905], ["H", "2i", 0.287, 0.9155, 0.6869], ["H", "2i", 0.3822, 0.869, 0.5229], ["O", "2i", 0.1353, 0.2736, 0.8685], ["O", "2i", 0.4699, 0.0511, 0.8576], ["O", "2i", 0.4736, 0.3568, 0.9193], ["N", "2i", 0.1147, 0.0579, 0.0792], ["N", "2i", 0.1348, 0.3808, 0.0831], ["N", "2i", 0.2079, 0.7377, 0.904], ["S", "2i", 0.3799, 0.2527, 0.8565]], "relaxed_in": "r²SCAN+rVV10", "starting_structure": "a measured one from the Crystallography Open Database"}, "ground_state": {"method": "r²SCAN+rVV10", "program": "dft", "energy_above_hull_meV_per_atom": 135, "magnetic_order": "none"}, "notes_on_the_results": {"notes": ["Every transition is moved up by 0.59 eV, which makes the least direct gap 2.85 eV, as in HSE06. That is also its band gap.", "The transition across r²SCAN+rVV10's least direct gap, at Γ, is weak: its Kane energy 2|p|²/m is 0.30 eV, as a mean over polarisations. The first transition at that point whose mean Kane energy is 1 eV or more lies 1.20 eV higher. But absorption is strong just above that gap, so the transition across the least direct gap doesn't describe the edge.", "Some polarisation reaches 1 per μm at 2.85 eV, and each has done so by 4.20 eV. But they don't all reach it at once until 4.96 eV.", "Up to 10 eV, the mean ε₂, smoothed by 0.1 eV, has 6 peaks, of which the lowest in energy and the most prominent are 1.4 at 3.0 eV, 9.8 at 4.2 eV, 2.4 at 5.9 eV and 1.9 at 7.3 eV.", "Sunlight (AM1.5G) offers 2.7 mA/cm² above the band gap of 2.85 eV, of which a film 500 nm thick on a mirror, with no reflection at its front, absorbs 1.6. With only the radiative loss of a perfect absorber with that gap, a film's efficiency would be 3.6%."]}, "run_times": {"this_property": ["HSE06 single point with band energies (68 atoms, 16 k-points, bands at 4 k-points): 18 s on 32 vCPUs (AMD EPYC).", "r²SCAN+rVV10 single point with independent-particle optics (68 atoms, 32 k-points, 259 bands, k·p interpolation between the k-points): 32 s on 16 vCPUs (AMD EPYC).", "r²SCAN+rVV10 single point with independent-particle optics (68 atoms, 32 k-points, 1 k-point for the optics, 87 empty bands): 32 s on 16 vCPUs (AMD EPYC).", "Together these used 27 vCPU-minutes."]}}